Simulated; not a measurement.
{"formula": "Ca5Ir3O12", "space_group": "P-62m", "property": "dilute substitutional solute", "of": {"solute": "Nb"}, "method": {"name": "r²SCAN supercell, relaxed in a fixed cell and corrected for its strain", "program": "dft", "known_error": "In pure non-magnetic metals, plain r²SCAN missed 22 measured heats of solution by 0.13 eV on average and up to 0.5, 32 changes of volume by 0.6 Å³ and up to 3.8, with transition metals' the worst, and 18 bindings with a vacancy by 0.07 eV and up to 0.2, and all three heats at saturation were 0.3 to 0.7 eV too high; no compound was checked; no magnet was checked in this functional."}, "notes": ["An element's sites are numbered in the order in which the structure lists them.", "The values leave out spin–orbit coupling.", "The remaining notes are on the crystal's structure and ground state.", "Without a U, r²SCAN can turn an insulating oxide or halide with moments into a metal.", "The magnetic orders were compared without spin–orbit coupling, which is strong on Ir, and can change which is lowest.", "r²SCAN can give a metal moments that are too large, or that the real one lacks, and can choose the wrong order."], "caution": "The crystal's structure or ground state is in some doubt; see the notes after the results.", "values": {"replaces": "Ir", "heat_of_solution_from_its_element_eV": -7.94, "chemical_potential_of_the_replaced_atom_for_that_heat_from_its_element_eV": -1.1, "heat_of_solution_at_saturation_eV": 0.64, "change_of_volume_Å3_per_solute_atom": 1.3}, "structure": {"cell": {"a": 9.393, "c": 3.205}, "sites": [["Ca", "2c", "1/3", "2/3", 0], ["Ca", "3f", 0.285, 0, 0], ["Ir", "3g", 0.6683, 0, 0.5], ["O", "3f", 0.5381, 0, 0], ["O", "3f", 0.8018, 0, 0], ["O", "6k", 0.2058, 0.4452, 0.5]], "relaxed_in": "r²SCAN", "starting_structure": "a calculated one from the Open Quantum Materials Database"}, "ground_state": {"method": "r²SCAN", "program": "dft", "energy_above_hull_meV_per_atom": 0, "magnetic_order": "ferrimagnetic", "kind_of_order_is_decided_in_this_method": false}, "notes_on_the_results": {"notes": ["One atom of Nb took the place of one of Ir or Ca or O in a ferrimagnetic supercell of 60 atoms that repeats every 9.4 Å, and the atoms were relaxed in the fixed cell. Each of 12 unlike sites was calculated.", "Its heat of solution on Ir is −7.94 eV, counted from bcc Nb (space group Im-3m), so dissolving it gives off heat. That is for the growth of the host that favours the solute most, with a chemical potential, counted from the element at 0 K, of −1.10 eV for Ir, in equilibrium with O₂ gas at 1000 K and 1 bar and solid CaO from the Materials Project. The heat would be −7.93 eV on Ir, −5.82 eV on Ca2, −5.81 eV on Ca2, −5.66 eV on Ca1, −2.10 eV on O1, −2.09 eV on O1, 1.53 eV on O2, 1.60 eV on O2, 2.99 eV on O3, 3.00 eV on O3 and 3.01 eV on O3, in the growth that favours each. So those differences needn't be site preferences. The Nb prefers the site of Ir to that of Ca2 by 2.40 eV where the host is grown poorest in Ir, the site of Ir to that of Ca2 by 1.67 eV where it is poorest in Ca, and the site of Ir to that of Ca2 by 1.77 eV where it is poorest in O. At saturation the heat on Ir is 0.64 eV, with chemical potentials, counted from the elements at 0 K, of −7.48 eV for Nb and 0.00 eV for Ir, in equilibrium with solid CaIrO₃ from the Materials Project and solid Ca₄Nb₂O₉ from the Materials Project. The higher the heat at saturation, the less dissolves.", "With the Nb on Ir, relaxing moves the nearest atoms: 6 O by under 0.01 Å on average. The Nb ends 0.11 Å off the site, and as nearest neighbours has 6 O at 1.96 to 2.09 Å. By the cell's stress and the host's bulk modulus, each atom of Nb would swell the crystal by 1.3 Å³, or 11% of a mean atom's volume. The Nb has next to no moment. It changes the crystal's net moment by −1.94 μB.", "On Ir the Nb would change the volume by +1.4 Å³, and has 6 O at 1.96 to 2.09 Å. On Ca2 it would change the volume by −7.4 Å³, and has 7 O at 2.06 to 2.25 Å. On Ca2 it would change the volume by −7.3 Å³, and has 7 O at 2.06 to 2.25 Å. On Ca1 it would change the volume by −5.9 Å³, and has 9 O at 2.07 to 2.79 Å. On O1 it would change the volume by −4.9 Å³, ends 1.35 Å off the site, and has 4 O at 1.99 Å.", "No site between the atoms was calculated. Each cell was relaxed again after the Nb had been pushed 0.3 Å off its place, so that no symmetry could hold it. That lowered the cell's energy by 2.73 eV for the lone Nb on O1, 2.72 eV for the lone Nb on O1 and 0.06 eV for the lone Nb on O2, and the results above are for those forms. A lower form may still have been missed. Zero-point motion and the entropy of vibrations are left out.", "The remaining notes are on the crystal's structure and ground state.", "The magnetic order is undecided, since the lowest states are too close to rank with confidence.", "Spin–orbit coupling takes the ground state's density of states at the Fermi level from 0.15 to 0.20 per eV per atom."]}, "run_times": {"this_property": ["Choice of a supercell: 2 s on 16 vCPUs (Intel Xeon).", "r²SCAN single point, 48 runs (spin-polarised): from 32 s (60 atoms, 3×3×3 k-mesh) to 9.9 min (60 atoms, 6×6×6 k-mesh) on 16 vCPUs (AMD EPYC), summing to 2.0 h.", "r²SCAN relaxation in a fixed cell, 39 runs (60 atoms, 3×3×3 k-mesh, spin-polarised): from 51 s (4 steps) to 5.5 min (20 steps) on 16 vCPUs, summing to 85 min.", "Together these used 54 vCPU-hours.", "Its runs, timed or not, include those on the perfect crystal, but not any shared ones behind its elements' energies and its competing phases."]}}